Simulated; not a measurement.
{"formula": "Bi2GaAlO6", "space_group": "P2_1/c", "property": "spin–orbit splittings at the band edges", "method": {"name": "r²SCAN with spin–orbit coupling", "program": "dft", "known_error": "In our tests on 11 semiconductors with no atom heavier than tellurium, r²SCAN's split-off energies were typically 5% under the measured ones (in Carrier and Wei, arXiv:cond-mat/0403409), while its gaps are usually too narrow, and its spin splittings have had only one test against measurement (Sakano et al., arXiv:1205.3005)."}, "notes": ["The bands, and so the gap, were made self-consistent with spin–orbit coupling, with no atom moved.", "The crystal has an inversion, which with time reversal keeps every level twofold, so no band's spins are split.", "Coordinates of k are in the reciprocal axes of the conventional cell.", "The remaining notes are on the crystal's structure and ground state.", "With spin–orbit coupling a gap in r²SCAN is usually too narrow, so it needn't be nearer the real one than the gap without."], "values": {"r²SCAN_gap_without_the_coupling_eV": 3.11, "r²SCAN_gap_with_the_coupling_eV": 2.5, "valence_top_at": "near k = (0.08, 0.4, −0.08)", "conduction_bottom_at": "Γ", "valence_spin_splitting_meV": 0, "valence_spin_splitting_coefficient_α_eV_Å": 0, "conduction_spin_splitting_meV": 0, "conduction_spin_splitting_coefficient_α_eV_Å": 0}, "structure": {"cell": {"a": 5.373, "b": 5.473, "c": 9.345, "beta": 125.06}, "sites": [["Bi", "4e", 0.2438, 0.0435, 0.7502], ["Ga", "2a", 0, 0, 0], ["Al", "2d", 0.5, 0, 0.5], ["O", "4e", 0.1768, 0.2065, 0.4625], ["O", "4e", 0.2575, 0.7152, 0.4619], ["O", "4e", 0.3297, 0.0191, 0.2547]], "relaxed_in": "r²SCAN", "starting_structure": "a calculated one from the Alexandria database"}, "ground_state": {"method": "r²SCAN", "program": "dft", "energy_above_hull_meV_per_atom": 80, "magnetic_order": "none"}, "notes_on_the_results": {"notes": ["Without the coupling, neither edge is a threefold level that lies clear of the other bands, so no split-off energy is given.", "The remaining notes are on the crystal's structure and ground state.", "Without spin–orbit coupling, a wide gap in r²SCAN of an oxide of Bi is typically within about 10% of the measured edge of absorption."]}, "run_times": {"this_property": ["r²SCAN+SOC single point with band energies (20 atoms, 36 k-points, with a search for the band edges over many further k-points): 14 s on 16 vCPUs (AMD EPYC)."]}}